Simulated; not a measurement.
{"formula": "PrPO4", "space_group": "P2_1/c", "property": "electronic permittivity and Born charges", "method": {"name": "HSE06 perturbation theory, with the ions held, on the structure from r²SCAN", "program": "our DFT code", "known_error": "In our tests of HSE06 on 19 crystals without moments, the electronic permittivity was typically 2% from the measured one, and at worst 35% too low, but no tested crystal had 4f in the core."}, "notes": ["The indices and the reflectance, at normal incidence, hold well below the gap and above the vibrations, and the polarisability is by Clausius and Mossotti's relation. A single permittivity is a mean over directions, and the single index and the reflectance follow from the mean electronic permittivity. The principal indices are listed lowest first, and the birefringence is their spread.", "Tensors have x along a and y in the plane of a and b, and a Born tensor is that of the atom at its site's listed position, with a row for each direction of the field. An element's sites are numbered in the structure's order.", "The structure's stability wasn't tested in HSE06.", "The remaining notes are on the crystal's structure and ground state.", "Pr is calculated as trivalent, with its 4f electrons held in the core, so their moment and levels are left out. Its PAW file is pslibrary's, regenerated with an added f projector that was set by agreement with VASP.", "Pr's filled 4f level can really lie above the anions' bands, and narrow the gap greatly.", "The gap in r²SCAN is usually too narrow, unless a real 4f level lies inside it."], "caution": "The crystal's structure or ground state is in some doubt; see the notes after the results.", "values": {"electronic_permittivity": 3.17, "refractive_index": 1.78, "principal_refractive_indices": [1.757, 1.76, 1.822], "birefringence": 0.065, "reflectance_below_the_gap": 0.079, "electronic_polarisability_Å3_per_formula_unit": 7.52, "electronic_permittivity_tensor": [[3.32, 0, -0.02], [0, 3.09, 0], [-0.02, 0, 3.1]], "born_charges_e": [{"site": "Pr", "mean": 4.1, "tensor": [[4.19, 0.16, -0.07], [0.07, 4.07, -0.09], [-0.09, -0.17, 4.05]]}, {"site": "P", "mean": 3.59, "tensor": [[4.1, 0.06, 0], [0, 3.36, 0.06], [0.07, 0.01, 3.3]]}, {"site": "O1", "mean": -1.94, "tensor": [[-1.81, -0.43, -0.12], [-0.47, -2.25, -0.15], [-0.11, -0.1, -1.77]]}, {"site": "O2", "mean": -1.93, "tensor": [[-2.24, -0.44, 0.15], [-0.44, -2.42, 0.23], [0.1, 0.29, -1.12]]}, {"site": "O3", "mean": -1.92, "tensor": [[-2.14, 0.25, 0.34], [0.24, -1.52, -0.53], [0.35, -0.43, -2.11]]}, {"site": "O4", "mean": -1.89, "tensor": [[-2.09, 0.07, -0.3], [0.09, -1.24, 0.52], [-0.32, 0.47, -2.34]]}]}, "structure": {"cell": {"a": 6.453, "b": 7.034, "c": 8.215, "beta": 126.29}, "sites": [["Pr", "4e", 0.1823, 0.1583, 0.282], ["P", "4e", 0.3091, 0.6627, 0.1965], ["O", "4e", 0.1179, 0.6684, 0.6191], ["O", "4e", 0.1931, 0.5062, 0.2506], ["O", "4e", 0.3335, 0.6056, 0.0275], ["O", "4e", 0.4153, 0.2129, 0.1262]], "relaxed_in": "r²SCAN", "starting_structure": "a measured one from the Crystallography Open Database"}, "ground_state": {"method": "r²SCAN", "program": "our DFT code", "energy_above_hull_meV_per_atom": 0, "magnetic_order_without_4f_moments": "none"}, "notes_on_the_results": {"notes": ["The remaining notes are on the crystal's structure and ground state.", "Only estimates put some other structures of this formula higher, so one may still be lower. They rest partly on a stored DFT result in VASP's r²SCAN, shifted by a fit to the scale of our DFT code's r²SCAN, and partly on a structure that a learned potential relaxed, and DFT didn't."]}, "run_times": {"this_property": ["Our DFT code, HSE06 single point (24 atoms, 8 k-points): 40 s on 16 vCPUs (AMD EPYC).", "Our DFT code, HSE06 DFPT permittivity and Born charges with their ground state (24 atoms, 8 k-points): 4.0 min on 16 vCPUs (AMD EPYC).", "Together these used 74 vCPU-minutes."]}}